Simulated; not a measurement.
{"material": "amorphous Hf₇₈La₁₄Si₈ oxide", "family": "amorphous high-κ oxides", "design": {"base": "Hf", "second": "La", "second_percent": 14, "third": "Si", "third_percent": 8, "fourth": null, "fourth_percent": 0, "nitrogen": 0}, "nominal_atomic_percent": {"Hf": 26.62, "La": 4.78, "O": 65.87, "Si": 2.73}, "method": "One cell of this glass, which learned potentials quenched from the melt and DFT then relaxed. One cell's values scatter about the glass's. Springs kept the hot anions from pairing. So fast a quench leaves more disorder than a real glass has, and the composition may really crystallise or unmix. VASP then calculated the cells in r²SCAN+rVV10 at one k-point, without spin. A cell counts as relaxed if no force is over 0.15 eV/Å. A learned potential proposes how the ions follow a strain or a field, and directions in which it slides are pinned. That can leave one cell's modulus a fifth too high. The moduli are Voigt's averages, an upper bound. Neighbours are counted within 1.32 times the cation's usual distance to its three nearest anions, and their means are over the cations. The mean bond length averages each kind of bond's median. The formation energy is from the elements' crystals and molecules, whose runs had their own cutoff and k-meshes, with no correction. The electrons' responses are plain r²SCAN's. The spectrum is of independent electrons on a finer mesh, with the empty bands raised by HSE06's shift. Tauc's line is fitted where α is 30,000 to 200,000 per cm, and no gap is given where it ends well below the cells' lowest transitions. The index is at 633 nm, from ε∞ in a finite field, with that spectrum's dispersion.", "check_against_measurements": {"summary": "Against measurements on dense films and bulk glasses of oxides and oxynitrides, this method's mean error, and its root-mean-square error in a change, were: density 1% low and 5% (45 cases); Young's modulus 18% low and 21% (29 cases); index 1% high and 3% (34 cases); dielectric constant κ 3% low and 37% (76 cases); Tauc gap 13% low and 23% (31 cases, and 1 with no value). Over amorphous materials of all sorts, they were 1% high and 2% for 50 bond lengths, and 1% high and 13% for 53 coordination numbers. No formation energy or thermal conductivity was compared.", "properties": {"density": {"bar": "met", "least_change_taken_as_resolved": "12%"}, "Young's modulus": {"bar": "missed, with an error in a change of 21% (23% among films), against a bar of 11% and 64% for predicting no change", "least_change_taken_as_resolved": "26%"}, "refractive index": {"bar": "missed, with an error in a change of 4.1% among films, against a bar of 3.5% and 19% for predicting no change", "least_change_taken_as_resolved": "7%"}, "dielectric constant κ": {"bar": "missed, with an error in a change of 37% (45% among films), against a bar of 15% and 90% for predicting no change", "least_change_taken_as_resolved": "57%"}, "Tauc gap": {"bar": "missed, with an error in a change of 23%, against a bar of 9% and 39% for predicting no change", "least_change_taken_as_resolved": "26%"}, "mean bond length": {"bar": "missed, with an error in a change of 2.7% among films, against a bar of 2% and 22% for predicting no change", "least_change_taken_as_resolved": "4%"}, "mean coordination number": {"bar": "missed, with an error in a change of 13% (15% among films), against a bar of 10% and 69% for predicting no change", "least_change_taken_as_resolved": "17%"}}}, "atoms_in_the_cell": {"Hf": 27, "La": 6, "O": 67, "Si": 2}, "density_g_per_cm3": 8.481, "youngs_modulus_gpa": 124.778, "mean_coordination": 6.486, "mean_bond_length_angstrom": 2.162, "formation_energy_ev_per_atom": -3.714, "static_dielectric_constant": 19.192, "refractive_index": 2.05, "tauc_gap_ev": 5.682, "bulk_modulus_gpa": 102.196, "shear_modulus_gpa": 48.121, "electronic_dielectric_constant": 4.089, "hse06_gap_between_levels_at_gamma_ev": 5.684, "failures": [], "structure_from_the_learned_potential": {"cubic_cell_side_angstrom": 11.049, "positions_angstrom": {"Hf": [[7.336, 3.131, 10.943], [8.394, 8.354, 5.775], [8.785, 8.555, 9.475], [5.839, 8.863, 7.937], [1.124, 8.338, 4.896], [3.625, 2.882, 10.673], [10.943, 6.485, 8.065], [9.55, 5.214, 5.287], [1.895, 0.952, 7.776], [4.774, 5.519, 1.349], [2.342, 6.822, 0.124], [2.147, 8.618, 8.198], [10.412, 0.115, 5.27], [0.383, 9.468, 10.655], [3.252, 10.63, 10.8], [10.351, 7.481, 1.927], [1.288, 4.926, 2.855], [8.595, 2.428, 7.714], [7.489, 5.673, 2.72], [6.65, 0.719, 5.508], [5.503, 1.316, 8.731], [8.274, 10.519, 2.778], [0.189, 3.823, 10.966], [7.235, 5.721, 9.185], [3.303, 2.846, 5.406], [3.184, 10.658, 5.102], [5.792, 8.75, 0.374]], "La": [[5.344, 8.259, 3.847], [5.185, 1.596, 2.479], [1.39, 1.078, 2.449], [3.745, 5.362, 8.234], [9.249, 2.843, 2.693], [6.232, 4.447, 5.661]], "O": [[3.291, 4.93, 10.629], [9.393, 3.144, 0.23], [3.539, 1.024, 9.285], [2.948, 6.06, 2.067], [3.163, 1.211, 3.884], [1.31, 10.795, 0.679], [7.928, 10.09, 4.793], [6.302, 4.952, 10.774], [5.275, 2.414, 4.839], [5.166, 10.587, 4.626], [6.679, 9.585, 2.145], [9.72, 8.372, 0.219], [8.788, 1.058, 6.182], [4.682, 3.207, 8.872], [6.045, 5.732, 7.68], [9.589, 9.007, 2.881], [4.002, 4.535, 6.105], [7.811, 1.266, 9.444], [0.537, 6.875, 3.625], [1.024, 8.117, 1.094], [9.613, 6.848, 6.527], [8.081, 4.275, 4.145], [6.597, 2.166, 7.118], [4.021, 7.992, 7.853], [6.386, 7.059, 1.612], [4.408, 3.543, 1.439], [6.309, 8.151, 6.006], [4.37, 7.193, 0.106], [6.752, 7.739, 9.573], [7.325, 1.192, 3.578], [3.546, 1.13, 6.578], [2.384, 3.733, 3.909], [9.766, 10.614, 9.954], [10.636, 2.352, 8.029], [1.243, 10.288, 4.194], [1.788, 6.638, 9.087], [1.622, 2.657, 10.326], [8.066, 9.041, 7.663], [7.478, 9.87, 10.551], [0.824, 1.158, 6.033], [10.384, 9.208, 5.659], [7.194, 3.722, 1.81], [4.991, 9.896, 9.711], [7.953, 3.831, 9.129], [10.9, 8.419, 8.828], [5.521, 5.563, 3.414], [9.223, 5.861, 1.807], [3.362, 1.25, 0.952], [0.181, 4.624, 9.033], [2.19, 10.06, 6.779], [10.702, 4.35, 3.955], [8.601, 4.078, 6.619], [3.155, 8.611, 4.612], [10.074, 0.726, 3.409], [2.021, 3.138, 7.456], [9.114, 6.534, 9.146], [4.286, 9.746, 1.225], [5.74, 1.84, 10.788], [2.402, 8.742, 10.266], [0.152, 4.801, 6.623], [1.29, 7.433, 6.698], [8.381, 0.763, 1.014], [0.703, 5.574, 0.801], [5.906, 10.791, 7.326], [0.585, 3.221, 1.847], [1.44, 10.558, 9.099], [8.175, 6.786, 4.381]], "Si": [[8.386, 0.169, 10.552], [0.501, 3.656, 7.725]]}}, "structure_relaxed_by_dft": {"cubic_cell_side_angstrom": 10.991, "positions_angstrom": {"Hf": [[7.299, 3.109, 10.848], [8.353, 8.327, 5.724], [8.746, 8.541, 9.417], [5.804, 8.787, 7.899], [1.021, 8.312, 4.848], [3.612, 2.84, 10.586], [10.859, 6.464, 8.002], [9.538, 5.196, 5.189], [1.933, 1.097, 7.953], [4.735, 5.49, 1.357], [2.299, 6.756, 0.1], [2.05, 8.648, 8.16], [10.625, 0.273, 5.357], [0.374, 9.419, 10.676], [3.226, 10.531, 10.799], [10.272, 7.36, 1.902], [1.29, 4.857, 2.801], [8.588, 2.396, 7.645], [7.424, 5.623, 2.705], [6.609, 0.704, 5.474], [5.466, 1.307, 8.626], [8.287, 10.44, 2.823], [0.223, 3.749, 10.84], [7.182, 5.7, 9.144], [3.179, 2.767, 5.413], [3.088, 10.648, 5.212], [5.767, 8.695, 0.376]], "La": [[5.303, 8.329, 3.852], [5.205, 1.624, 2.476], [1.449, 1.115, 2.511], [3.679, 5.355, 8.137], [9.194, 2.797, 2.645], [6.172, 4.4, 5.629]], "O": [[3.104, 4.83, 10.524], [9.37, 3.117, 0.172], [3.547, 1.006, 9.295], [2.901, 6.021, 2.038], [3.239, 1.157, 3.889], [1.307, 10.682, 0.819], [7.688, 9.952, 4.716], [6.258, 4.929, 10.732], [5.254, 2.363, 4.855], [5.085, 10.524, 4.708], [6.67, 9.591, 2.092], [9.625, 8.323, 0.253], [8.823, 0.989, 6.155], [4.661, 3.205, 8.802], [5.983, 5.729, 7.646], [9.566, 8.888, 2.933], [3.932, 4.494, 6.032], [7.817, 1.298, 9.409], [0.474, 6.762, 3.637], [1.003, 8.027, 1.121], [9.602, 6.841, 6.425], [8.046, 4.24, 4.116], [6.627, 2.158, 7.066], [3.922, 8.07, 7.761], [6.329, 7.042, 1.621], [4.374, 3.527, 1.39], [6.264, 8.04, 6.001], [4.337, 7.086, 0.037], [6.713, 7.705, 9.547], [7.331, 1.193, 3.579], [3.638, 1.119, 6.734], [2.406, 3.647, 3.815], [9.733, 10.562, 9.917], [10.715, 2.231, 7.797], [1.229, 10.28, 4.204], [1.728, 6.601, 9.001], [1.578, 2.501, 10.059], [8.025, 8.986, 7.609], [7.414, 9.855, 10.457], [1.258, 1.456, 5.745], [10.287, 9.295, 5.619], [7.133, 3.64, 1.792], [4.921, 9.809, 9.704], [7.909, 3.824, 9.037], [10.839, 8.404, 8.802], [5.464, 5.478, 3.37], [9.139, 5.738, 1.749], [3.352, 1.235, 0.955], [0.065, 4.549, 8.916], [1.848, 10.193, 6.821], [10.672, 4.226, 3.902], [8.656, 4.045, 6.567], [3.062, 8.614, 4.709], [10.054, 0.725, 3.518], [2.086, 3.237, 7.468], [9.055, 6.519, 9.063], [4.216, 9.585, 1.289], [5.708, 1.822, 10.695], [2.35, 8.665, 10.226], [0.225, 4.817, 6.509], [1.231, 7.47, 6.648], [8.386, 0.748, 1.047], [0.64, 5.53, 0.767], [5.935, 10.71, 7.327], [0.649, 3.171, 1.748], [1.479, 10.559, 9.201], [8.121, 6.741, 4.327]], "Si": [[8.355, 0.187, 10.513], [0.521, 3.656, 7.601]]}}, "run_times": ["melt and quench on the learned potential PET-MAD-S 1.6 (with VASP's single points, to correct its pressure), 6 runs (97 to 102 atoms): 3,108 to 7,745 s each on 4 vCPUs (AMD EPYC, Intel Xeon).", "r²SCAN+rVV10 relaxation in VASP, 6 runs (97 to 102 atoms): 506 to 3,589 s each on 16 vCPUs (AMD EPYC, Intel Xeon).", "r²SCAN response to a field in VASP, 4 runs (97 to 102 atoms): 1,177 to 2,418 s each on 16 vCPUs (AMD EPYC, Intel Xeon).", "r²SCAN+rVV10 force constants in VASP, 4 runs (97 to 102 atoms): 748 to 1,043 s each on 16 vCPUs (AMD EPYC, Intel Xeon).", "r²SCAN+rVV10 elastic constants in VASP, 6 runs (97 to 102 atoms): 1,094 to 1,915 s each on 16 vCPUs (AMD EPYC, Intel Xeon).", "HSE06 levels in VASP, 4 runs (97 to 102 atoms): 266 to 398 s each on 16 vCPUs (AMD EPYC, Intel Xeon).", "r²SCAN optical spectrum in VASP, 4 runs (97 to 102 atoms): 633 to 1,116 s each on 16 vCPUs (AMD EPYC, Intel Xeon)."]}